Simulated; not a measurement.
{"film": "amorphous In–Ga–Zn oxide (In:Ga:Zn = 3:1:2)", "defect": "one added O", "series": "Added O atoms in amorphous In–Ga–Zn oxide (In:Ga:Zn = 3:1:2), from site to site", "method": "Plane-wave PAW DFT in our DFT code, at the one k-point (¼, ¼, ¼) and at the film's own fixed lattice. r²SCAN found the structures, with the middle of a smooth cutoff at 330 eV in the searches and then at 540 eV. HSE06, DD-PBE0 and HISS are single points at those structures, at 510 eV. DD-PBE0 has 1/ε∞ = 0.26 of exact exchange, by the film's calculated ε∞, and HISS is a double range-separated hybrid. An even number of electrons was relaxed without spin, and then tested for a lower magnetic state in r²SCAN, but in the hybrids only at a peroxide's saddles with a narrow gap. \"HSE06, relaxed\" is no single point, but has each structure converged again in HSE06. At each charge DFT relaxed starting structures about the site. Where a first round of those gave a form of the wanted sort, with an even number of electrons, a learned potential proposed more. The lowest form of that sort was taken, which needn't be the lowest in the cell. Where hops were searched, it then settled, step by step, into any lower minimum that it reaches with its charge kept, either over less than 0.2 eV or, if that minimum is no hop away, by a way no higher than its lowest hop. The film wasn't annealed about it. At −2 the added O is an oxide ion like the rest, and is taken to be the one that is left over when all O are matched to the perfect film's sites by the least movement. At 0 two O are bonded, as a peroxide. The first starts lay within about 3.5 Å of the chosen O, and were followed wherever they relaxed to. The charge −1, which has one hole within 4.2 Å of the added O, was searched from their forms. A single hole counts as trapped if two atoms have at least 0.45 of its spin in r²SCAN, by Hirshfeld's moments. r²SCAN tends to spread a hole, and to distort the film too little about it. It may find none where a hybrid would, and the hybrids' single points may bind one too weakly. That, or a missed form, would make the correlation energy U too low. So a hole was also relaxed in HSE06 directly, with the metals pushed back from one O near the defect, and the spin set there. It began from r²SCAN's lowest minimum, or from the form with no hole, and r²SCAN's starts may include its result. In \"HSE06, relaxed\", levels and comparisons between sites take the lower of the two forms, unless that hole went over 4.2 Å away. Where it's over 0.1 eV the lower, those comparisons leave out the other methods' values that involve this charge, as a film's means always do. They leave out those values in every method where HSE06's hole didn't stay at the defect, and r²SCAN's lies over 0.2 eV above one that spread or went elsewhere. A formation energy has the Fermi level at the same method's conduction edge, counts O from ½O₂ at rest, and has Kumagai and Oba's correction for a charge's images. A level (q/q′) is the Fermi level at which those charges' lowest forms tie. Unless they say otherwise, levels are counted from the same method's conduction edge in the perfect cell, with its atoms at rest, so a positive one is in the band. The valence edge is that cell's highest filled level, and a level under it means that the holes would rather be in the band. Two charges' forms may lie at different places, and what is calculated from both then includes the energy of that move. The edges are from a 2×2×2 mesh through Γ. Electrons that spread over more than a quarter of the atoms are the band's, and give no value. Atoms' charges and spins, lengths and harmonic wavenumbers are r²SCAN's, the last with all but the defect's own atoms held. A free energy adds the ideal gases, those atoms' modes and an O₂'s spin states, less the chosen O's three modes for each O of the film that those atoms include or replace, and no other change in the film's vibrations or edges. To see whether the glass itself had relaxed, each of r²SCAN's forms was undone and relaxed, which can miss a gain. A form one hop away wasn't, and may include one. It's the end of a hop that was recorded, and others may end lower. In, Ga and Zn count as bonded to O, F or N within 2.65, 2.35 and 2.5 Å, and to Cl within 0.35 more. Two anions are bonded within 2.1 Å, or 2.3 with Cl. A metal's count of O leaves out an added O₂. Its bond to O is broken or made if it passes that length by 0.15 Å on both sides. Coordinates are in Å from the middle of the defect's anions, or from the O that has most of a lone hole, as are a form's distances to the chosen site and to other forms. The film's change leaves out any atom that is added or taken out, with its bonds.", "film's_making": "The film is modelled by 7 cubic, periodic and stoichiometric cells of 168 atoms, with no surface and no hydrogen of their own. A learned potential cooled each from a melt, at 10 K/ps from 1,900 to 700 K, at no pressure. 1 more of this film's cells was dropped for beginning to crystallise. r²SCAN relaxed the cells to zero pressure, though a cube keeps a shear stress of about 1 GPa, and aged them: it put a vacancy (neutral, and +2) or a proton at each O, or a hydride beside each metal atom, relaxed, undid that and relaxed again, and kept any form that was over 0.04 eV lower with no O–O or metal–metal bond. A wider search can still find lower ones. A sputtered or ALD film isn't made so, and its structure may differ.", "known_errors": "At 30 sites of ten such defects in three compositions, r²SCAN's search was repeated with up to twice the starts and other random shakes. Of their 55 forms, 51 kept their energy within 0.05 eV. The other four differed by 0.3 to 0.5 eV (20 to 35% of r²SCAN's mean gap), two each way, so a search can miss a lower form. In cells four times as large, relaxed again in r²SCAN at the lower cutoff and with no new search, 55 formation energies moved by 0.13 eV, and 39 levels by 0.12 (root mean squares; both about 9% of that gap). Those of charged added O, of two holes and of two trapped electrons moved by up to 0.5. At the same structures, 16 r²SCAN levels differed in VASP by 0.04 eV, and 47 formation energies by 0.08 (root mean squares; 3 and 6% of that gap). From each method's conduction edge, 27 two-electron levels of added O, and of N, F or Cl in an O's place, lay on average 0.60 eV higher in r²SCAN than in the RPA with G₀W₀'s edge, and 0.42 higher in HSE06 (20 and 14% of G₀W₀'s gap). DD-PBE0's and HISS's differed from the RPA's by 2 and 4% of it (root mean squares).", "lab_check": "No energy or level of this defect in an amorphous film was compared with a measurement, so those and their trends with composition are unchecked. We found no sound measured energy of a peroxide of In, Ga or Zn. In crystals, the enthalpies of making Li₂O₂, SrO₂ and BaO₂ from their metals' oxides and O₂ were compared with measured ones, at 298 K and with r²SCAN's harmonic modes. HSE06's were too high by 0.29 eV for each added O (a root mean square; 49% of their size), which misses our bar of 0.2 eV, DD-PBE0's by 49%, HISS's by 41% and r²SCAN's by 27%. HSE06's changes between metals were off by 17% of the measured changes, within our bar of 50%. HSE06's gap of amorphous InGaZnO₄ is 21% under measured ones, and DD-PBE0's and HISS's are 8 to 9% over.", "cell": {"atoms": "In36 Ga12 Zn24 O96", "side_Å": 13.04, "film's_density_g/cm³": 6.19}, "site": "cell 3, site 82, an O that was chosen at random, apart from its cell's others", "cell's_gap_eV": {"r²SCAN": 1.14, "HSE06": 2.22, "DD-PBE0": 3.0, "HISS": 3.11, "HSE06, relaxed": 2.29}, "calculated_static_permittivity_in_the_correction": 13.9, "charges": [{"charge": "0", "starting_structures": "45", "it_is": "a peroxide ion", "bonds": ["O–O at 1.489 Å"], "its_anions": [{"atom": "O", "its_metals_(and_how_many_O_each_has)": "Zn at 1.99 Å (4 O), In at 2.29 Å (6 O), In at 2.36 Å (6 O)", "Bader_charge_e": -0.76}, {"atom": "O", "its_metals_(and_how_many_O_each_has)": "In at 2.15 Å (5 O), In at 2.48 Å (6 O)", "Bader_charge_e": -0.65}], "from_the_chosen_site_Å": 3.92, "film's_change": {"furthest_move": "O by 1.32 Å", "move_over_0.5_Å": "3 O and 1 Zn", "bonds_broken": "1 In–O", "bonds_made": "1 In–O and 1 Zn–O"}, "atoms_within_3.5_Å_xyz": "O 0.00 -0.74 0.00; O 0.00 0.74 0.00; Zn -0.84 -1.30 1.72; In -1.49 1.31 -1.44; In 2.04 -1.70 0.69; In -0.40 -2.21 -1.72; In -1.23 2.22 1.56; O -1.68 0.22 2.51; O -2.84 1.45 0.24; O -1.79 -0.42 -2.65; O 0.78 -2.33 2.28; Zn 2.08 1.53 2.14; O 0.92 -3.25 -0.37; O 0.01 2.34 -2.47; O 2.98 0.01 1.65; O 3.13 -1.02 -0.90", "its_own_atoms'_wavenumbers_cm⁻¹": [847, 447, 406, 313, 263, 225], "formation_energy_eV": {"r²SCAN": 0.94, "HSE06": 1.18, "DD-PBE0": 1.18, "HISS": 1.19, "HSE06, relaxed": 1.17}, "to_add_for_a_free_energy_eV": {"against": "0.2 bar of O₂"}}, {"charge": "−1", "starting_structures": "14, of which 2 spread the hole over many atoms and 2 trapped their charge on other atoms", "its_anions": [{"atom": "O", "its_metals_(and_how_many_O_each_has)": "Zn at 2.01 Å (4 O), In at 2.12 Å (6 O), In at 2.12 Å (6 O), In at 2.13 Å (6 O)", "Bader_charge_e": -1.28}], "atoms_with_at_least_0.1_of_the_hole's_spin": [{"atom": "O", "its_metals_(and_how_many_O_each_has)": "In at 2.10 Å (6 O), In at 2.12 Å (6 O), In at 2.46 Å (6 O)", "Bader_charge_e": -0.94, "spin": 0.56, "is_the_defect's_own_atom": false}, {"atom": "O", "its_metals_(and_how_many_O_each_has)": "Zn at 1.99 Å (4 O), In at 2.14 Å (5 O), In at 2.30 Å (6 O)", "Bader_charge_e": -1.09, "spin": 0.32, "from_the_first_Å": 2.3, "is_the_defect's_own_atom": false}], "from_the_chosen_site_Å": 6.29, "film's_change": {"furthest_move": "O by 0.91 Å", "move_over_0.5_Å": "5 O, 4 In and 3 Zn", "bonds_broken": "3 In–O and 3 Zn–O", "bonds_made": "3 In–O and 1 Zn–O"}, "atoms_within_3.5_Å_xyz": "O 0.00 0.00 0.00; Zn 0.23 -0.58 1.91; In 1.83 0.72 -0.77; In -0.65 1.89 0.73; In -0.35 -1.66 -1.29; O 1.69 -1.86 -0.59; O -1.69 0.51 2.02; O 1.10 1.16 2.23; O 1.18 -0.20 -2.55; O -1.52 -2.35 0.34; O 0.85 2.64 -0.68; O -1.83 2.14 -1.07; In -2.95 -1.00 1.30; Zn -0.41 2.50 -2.36; O 0.83 -2.35 2.44", "formation_energy_eV": {"r²SCAN": 0.32, "HSE06": 0.6, "DD-PBE0": 0.26, "HISS": 0.2, "HSE06, relaxed": 0.55}, "of_which_the_images'_correction_in_r²SCAN_eV": 0.14, "the_hole_as_it_relaxed_in_HSE06_directly,_with_that_method's_lengths_and_spins": {"its_anions": [{"atom": "O", "its_metals_(and_how_many_O_each_has)": "Zn at 2.01 Å (4 O), In at 2.11 Å (5 O), In at 2.12 Å (6 O), In at 2.13 Å (6 O)"}], "atoms_with_at_least_0.1_of_the_hole's_spin": [{"atom": "O", "its_metals_(and_how_many_O_each_has)": "In at 2.10 Å (5 O), In at 2.11 Å (6 O), In at 2.50 Å (6 O)", "spin": 0.61, "is_the_defect's_own_atom": false}, {"atom": "O", "its_metals_(and_how_many_O_each_has)": "Zn at 2.00 Å (4 O), In at 2.12 Å (5 O), In at 2.29 Å (6 O)", "spin": 0.3, "from_the_first_Å": 2.26, "is_the_defect's_own_atom": false}], "from_the_chosen_site_Å": 6.27, "from_the_other_charges'_forms_Å": {"0": 6.9, "−2": 0.4}, "film's_change": {"furthest_move": "O by 0.91 Å", "move_over_0.5_Å": "5 O, 4 In and 3 Zn", "bonds_broken": "3 In–O and 3 Zn–O", "bonds_made": "2 In–O and 1 Zn–O"}, "formation_energy_eV": {"HSE06, relaxed": 0.55}}}, {"charge": "−2", "starting_structures": "39", "it_is": "an oxide ion", "its_anions": [{"atom": "O", "its_metals_(and_how_many_O_each_has)": "Zn at 1.93 Å (3 O), In at 2.15 Å (6 O), In at 2.15 Å (6 O), In at 2.16 Å (6 O)", "Bader_charge_e": -1.28}], "from_the_chosen_site_Å": 6.34, "film's_change": {"furthest_move": "Zn by 0.77 Å", "move_over_0.5_Å": "1 Zn and 1 O", "bonds_broken": "1 In–O and 2 Zn–O"}, "atoms_within_3.5_Å_xyz": "O 0.00 0.00 0.00; Zn 0.51 -0.54 1.78; In -0.57 2.02 0.48; In -0.25 -1.46 -1.56; In 1.96 0.64 -0.63; O 1.06 1.27 1.99; O 1.84 -1.70 -0.77; O 1.01 0.14 -2.44; O -1.46 -2.25 0.01; O -2.05 1.01 1.51; O 1.06 2.60 -0.80; O -1.57 2.12 -1.46; In -2.84 -0.82 0.91; Zn 0.00 1.96 -2.56; O 0.98 -2.33 2.19", "its_own_atoms'_wavenumbers_cm⁻¹": [586, 479, 426], "highest_filled_Kohn–Sham_level,_where_it's_over_the_valence_edge_and_lies_at_the_defect,_from_the_conduction_edge_eV": {"HISS": -2.73}, "formation_energy_eV": {"r²SCAN": -0.34, "HSE06": -0.52, "DD-PBE0": -1.23, "HISS": -1.59, "HSE06, relaxed": -0.63}, "of_which_the_images'_correction_in_r²SCAN_eV": 0.44, "to_add_for_a_free_energy_eV": {"against": "0.2 bar of O₂", "100 °C": 0.4}}], "between_the_charges'_forms_in_r²SCAN_Å": {"0 and −1": 6.9, "0 and −2": 6.8, "−1 and −2": 0.4}, "levels_from_the_conduction_edge_eV": {"(0/−2)": {"r²SCAN": -0.64, "HSE06": -0.85, "DD-PBE0": -1.2, "HISS": -1.39, "HSE06, relaxed": -0.9}, "(0/−1)": {"r²SCAN": -0.62, "HSE06": -0.57, "DD-PBE0": -0.92, "HISS": -0.99, "HSE06, relaxed": -0.62}, "(−1/−2)": {"r²SCAN": -0.66, "HSE06": -1.12, "DD-PBE0": -1.49, "HISS": -1.79, "HSE06, relaxed": -1.18}}, "those_levels_over_the_valence_edge_eV": {"(0/−2)": {"r²SCAN": 0.5, "HSE06": 1.37, "DD-PBE0": 1.8, "HISS": 1.72, "HSE06, relaxed": 1.39}, "(0/−1)": {"r²SCAN": 0.52, "HSE06": 1.64, "DD-PBE0": 2.09, "HISS": 2.12, "HSE06, relaxed": 1.67}, "(−1/−2)": {"r²SCAN": 0.49, "HSE06": 1.09, "DD-PBE0": 1.52, "HISS": 1.32, "HSE06, relaxed": 1.1}}, "correlation_energy_U,_the_second_electron's_level_less_the_first's_eV": {"r²SCAN": -0.04, "HSE06": -0.55, "DD-PBE0": -0.57, "HISS": -0.8, "HSE06, relaxed": -0.56}, "stablest_of_these_charges_at_the_conduction_edge,_before_any_hop": {"r²SCAN": "−2", "HSE06": "−2", "DD-PBE0": "−2", "HISS": "−2", "HSE06, relaxed": "−2"}, "those_methods_agree_on_it": true, "notes": ["At charge 0, this is the form into which it settled while its hops were searched, 0.07 eV under the first search's lowest in r²SCAN."], "note_on_the_runs": "A run of rough relaxations has up to four, with the time of all and the steps of the longest.", "run_times": ["rough r²SCAN relaxations of a search, in our DFT code, 48 runs (168 to 169 atoms): 227 to 3,658 s each on 4 vCPUs (AMD EPYC, Intel Xeon).", "relaxations with a learned potential, and not DFT, 2 runs (169 atoms): 6 to 7 s each on one shared H100.", "r²SCAN relaxation and single point, in our DFT code, 7 runs (168 to 169 atoms): 141 to 1,174 s each on 8 vCPUs (AMD EPYC, Intel Xeon).", "single points in HSE06, DD-PBE0, HISS, with the search for lower states, in our DFT code, 4 runs (169 atoms): 42 to 117 s each on one H100.", "HSE06 relaxation and single point, in our DFT code, 5 runs (169 atoms): 23 to 64 s each on one H100.", "r²SCAN force constants by finite differences, in our DFT code, 5 runs (168 to 169 atoms): 177 to 523 s each on 8 vCPUs (AMD EPYC).", "the molecule O₂ in each method, in our DFT code (2 atoms): 46 s on one H200.", "single points in HSE06, DD-PBE0, HISS, with the search for lower states, in our DFT code, 2 runs (169 atoms): 1,098 to 6,170 s each on 16 vCPUs (AMD EPYC, Intel Xeon).", "HSE06 relaxation and single point, in our DFT code, 3 runs (169 atoms): 544 to 1,793 s each on 16 vCPUs (AMD EPYC).", "rough r²SCAN relaxations of a search, in our DFT code (168 atoms): 52 s on 8 vCPUs (AMD EPYC).", "single points in HSE06, DD-PBE0, HISS, with the search for lower states, in our DFT code (168 atoms): 52 s on one H200.", "HSE06 relaxation and single point, in our DFT code (168 atoms): 31 s on one H200.", "single points in r²SCAN, HSE06, DD-PBE0, HISS, with the search for lower states, in our DFT code (168 atoms): 130 s on one H200.", "single points in HSE06, with the search for lower states, in our DFT code (168 atoms): 42 s on one H200."]}